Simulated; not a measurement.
{"material": "amorphous SiO₂/largely crystalline HfO₂ with an oxide layer of 50% Be and 50% C, at 3.6×10¹⁴ cations/cm²", "family": "thinner and thicker dipole layers between amorphous silica and largely crystalline hafnia", "design": {"dopant": "Be", "codopant": "C", "share": 50, "cations": 4}, "added_cations_1e14_per_cm2": {"Be": 1.81, "C": 1.81}, "method": "Learned potentials made this structure. NEP89 quenched the two films, and PET-MAD relaxed them, and then, with every mass set to 25 u, melted the middle of the stack at 5000 K, held it at 3200 K for 4.5 ps, cooled it to 1400 K in 9 ps and then to 100 K, and relaxed it. r²SCAN at 500 eV (PAW, Γ point, dipole correction) then relaxed it for up to 12 steps, towards 0.12 eV/Å. Atoms tagged 0 stayed where the potentials put them, and those tagged 2 moved as one body. The undoped stacks' and crystalline oxides' values were calculated beforehand in the DFT code, with the same PAW files. A threshold shift is the vacuum step of a blank, which is the same stack with a layer of HfO₂, less this stack's. In trials with C alone, at eight cations a cell, no chain of bonds joined the silica to the hafnia in 12 of 16 cells. The shift of such a cell is that of two separate faces with the oxide between them, and not of a bonded gate stack. About half of the carbon was free CO₂. The blank's layer has as many cations as this one. What HSE06 adds to the blank is taken from a blank with eight. No cell was tested for whether bonds still join the silica to the hafnia.", "check_against_measurements": "At this dose the method failed its check. With La, Al and Y, mean shifts from the blank were 0.165 V off, where predicting no shift gives 0.166, though the three came out in the measured order. From the stack with no layer, which wasn't the check's zero, they were 0.05 V off. The measured values were interpolated or scaled from other doses, and the other elements and quantities are unchecked at this one. No measured shift was compared for Be. No measured shift was compared for C.", "limits": "There is no silicon channel, gate metal or fixed charge, and the layer was put at the interface by hand. The potentials have no explicit long-range electrostatics. PET-MAD's energies favour large dipoles more than r²SCAN's do, so it probably exaggerates differences between layers. The slab's free faces can set its gap. The melt's height is fixed by an assumed volume for each oxide, which the added thickness mostly repeats.", "note": "This is one small glass. Its step scatters from glass to glass by 0.6 to 1.2 V, depending on the layer, so only the mean of many is a prediction. A state's shares are as the DFT code divides it among the atoms, and another division would give other shares.", "zero_of_the_shifts": "The blank only adds HfO₂ to HfO₂, which should shift nothing, yet its vacuum step lies 0.21 ± 0.05 V from that of the stack with no layer, for an unknown cause. So the zero of these shifts is unsure by about that much, and those from the blank were mostly more negative than the measured ones. This layer's mean shift is negative from the blank and positive from the stack with no layer, so the calculation doesn't show which way it moves a threshold.", "threshold_shift_of_all_cells_V": {"mean": -0.078, "standard_error": 0.097, "cells": 120, "mean_from_the_stack_with_no_layer": 0.145}, "r2SCAN": {"vacuum_step_hafnia_less_silica_eV": -0.56, "slab_gap_eV": 4.319, "highest_filled_state_shares": {"O": 0.95, "Si": 0.0, "Hf": 0.05, "Be": 0.0, "C": 0.0}, "lowest_empty_state_shares": {"O": 0.38, "Si": 0.0, "Hf": 0.52, "Be": 0.0, "C": 0.09}, "threshold_shift_V": -1.396, "largest_force_left_eV_per_angstrom": 0.14, "dopants": {"Be": {"effective_coordination_number": 2.94, "oxygen_bond_angstrom": 1.549, "share_of_its_oxygens_on_Si": 0.0, "share_of_its_oxygens_on_Hf": 1.0}, "C": {"effective_coordination_number": 2.95, "oxygen_bond_angstrom": 1.28, "share_of_its_oxygens_on_Si": 0.0, "share_of_its_oxygens_on_Hf": 1.0}}, "Si_O_Si_bridges": 46, "oxygens_on_one_Si": 4, "O_O_bonds": 0}, "structure_from_the_learned_potentials": {"cell_angstrom": [10.5, 10.5, 28.0], "elements": "O O O O O Si O Si O O O O Si O Si O Si O Si O O O O Si O Si Si Si O Si O O O Si O Si Si O Si Si O O Si O O Si O Si O O O O O O O Si Si O O O O Si O O O O O O Si O O Si O O O O Hf O Hf Hf Hf Hf O O O O O O O Hf O O O O O O Hf O Hf Hf O O O O O O Hf O O O O Hf O Hf O O O Hf O Hf O O O O Hf O O O O O Hf Hf Hf O O Hf Hf O O Hf O Hf Hf Hf O Be O C C O O O Be O", "tags": "1110100010101001100111111110100100011111110100100011001110100000010000101121112222212122212111212212111121221121212122222211221222121111121121121111111111", "positions_angstrom": [[4.124, 1.972, 10.248], [2.086, 7.947, 10.104], [6.387, 5.445, 11.761], [7.817, 4.798, 8.115], [0.031, 3.66, 12.188], [1.522, 1.25, 6.364], [5.402, 3.393, 7.858], [4.64, 0.647, 6.496], [9.124, 6.294, 15.768], [2.52, 8.545, 5.544], [4.403, 4.612, 9.87], [1.077, 5.396, 6.845], [4.479, 0.532, 9.585], [9.558, 6.74, 8.076], [8.636, 4.002, 6.959], [9.327, 1.211, 9.548], [3.864, 7.419, 12.656], [3.071, 0.876, 6.25], [10.462, 2.067, 8.718], [4.563, 8.845, 12.59], [2.26, 7.72, 12.768], [7.779, 6.744, 10.046], [6.56, 10.263, 13.24], [10.185, 5.033, 11.4], [0.199, 1.073, 11.776], [1.302, 7.518, 11.462], [5.319, 10.232, 12.254], [1.106, 8.886, 6.262], [8.929, 5.597, 12.237], [4.436, 5.568, 5.863], [0.708, 10.421, 5.802], [0.86, 2.792, 9.899], [4.964, 9.688, 5.862], [10.241, 6.297, 6.657], [1.336, 2.779, 5.759], [9.044, 8.789, 12.56], [4.86, 5.1, 11.334], [8.656, 10.009, 11.567], [3.922, 2.341, 11.827], [9.164, 0.969, 11.178], [4.109, 6.535, 11.322], [9.62, 4.872, 9.906], [2.011, 4.146, 6.391], [10.383, 8.196, 11.818], [1.316, 8.785, 7.888], [4.153, 4.334, 8.343], [2.362, 2.515, 12.145], [5.995, 3.208, 6.334], [0.04, 7.7, 5.879], [4.352, 5.691, 7.484], [1.016, 5.92, 11.372], [9.308, 9.035, 14.152], [7.597, 3.036, 6.228], [9.241, 5.176, 5.99], [3.114, 10.167, 9.484], [0.931, 2.474, 11.483], [7.652, 6.42, 11.642], [9.753, 3.099, 7.7], [7.732, 7.804, 12.433], [5.626, 4.54, 5.469], [3.855, 8.33, 7.783], [4.02, 8.399, 6.154], [4.667, 7.1, 5.417], [5.421, 1.825, 5.73], [1.115, 1.322, 7.91], [5.521, 10.322, 10.627], [2.792, 3.655, 7.744], [5.012, 0.698, 8.08], [2.661, 8.774, 8.806], [3.067, 4.83, 5.349], [4.579, 3.766, 12.231], [8.626, 5.834, 9.045], [3.811, 1.363, 17.051], [7.335, 5.27, 16.592], [2.263, 2.081, 22.649], [8.311, 2.079, 11.986], [4.027, 10.046, 18.351], [8.306, 10.247, 16.582], [7.513, 8.478, 22.222], [2.262, 5.892, 21.127], [0.513, 8.48, 22.225], [0.513, 3.228, 22.224], [7.513, 7.005, 20.834], [9.176, 0.366, 18.955], [0.512, 9.73, 20.64], [2.317, 0.457, 19.108], [0.514, 1.757, 20.835], [5.764, 7.333, 22.648], [0.513, 4.48, 20.642], [5.545, 7.675, 16.71], [9.261, 9.772, 22.596], [8.181, 4.641, 14.646], [9.239, 5.786, 18.934], [0.309, 1.374, 17.373], [9.262, 2.081, 22.648], [4.629, 8.18, 18.378], [4.013, 8.478, 22.226], [7.512, 1.756, 20.834], [6.79, 10.439, 15.176], [5.762, 5.892, 21.126], [4.291, 6.322, 13.757], [2.255, 5.888, 18.907], [6.951, 8.264, 15.27], [3.831, 7.982, 15.671], [2.262, 7.332, 22.651], [5.874, 5.479, 19.002], [5.762, 0.643, 21.124], [9.263, 7.331, 22.65], [8.451, 2.85, 18.112], [2.426, 4.058, 15.182], [4.011, 4.478, 20.643], [0.671, 10.113, 18.355], [7.512, 9.729, 20.639], [0.516, 6.261, 17.926], [4.011, 9.728, 20.641], [4.446, 1.066, 12.67], [2.26, 9.773, 22.599], [2.262, 0.643, 21.125], [0.513, 7.006, 20.836], [9.263, 0.644, 21.123], [5.762, 2.082, 22.649], [5.762, 4.524, 22.601], [4.953, 3.043, 18.032], [5.766, 0.423, 19.05], [7.512, 3.228, 22.225], [4.013, 1.756, 20.836], [1.637, 6.874, 16.253], [4.012, 7.005, 20.838], [7.51, 4.479, 20.642], [2.26, 4.523, 22.602], [3.155, 5.875, 15.289], [9.263, 5.892, 21.126], [7.369, 9.885, 18.441], [7.45, 1.784, 14.895], [10.329, 2.532, 14.762], [8.664, 2.817, 13.831], [4.029, 4.888, 18.538], [9.262, 4.522, 22.598], [0.287, 4.519, 17.076], [7.73, 4.566, 18.544], [5.763, 9.774, 22.598], [1.07, 3.016, 16.198], [8.828, 8.336, 16.025], [4.013, 3.228, 22.226], [10.279, 8.299, 17.633], [2.494, 8.208, 16.361], [7.43, 8.04, 17.777], [3.881, 2.478, 17.597], [8.217, 5.381, 15.664], [2.805, 3.229, 17.763], [4.492, 5.705, 16.737], [2.237, 9.376, 17.271], [9.391, 1.68, 18.019], [5.619, 9.908, 16.752]]}, "structure_after_r2SCAN": {"cell_angstrom": [10.5, 10.5, 28.0], "elements": "O O O O O Si O Si O O O O Si O Si O Si O Si O O O O Si O Si Si Si O Si O O O Si O Si Si O Si Si O O Si O O Si O Si O O O O O O O Si Si O O O O Si O O O O O O Si O O Si O O O O Hf O Hf Hf Hf Hf O O O O O O O Hf O O O O O O Hf O Hf Hf O O O O O O Hf O O O O Hf O Hf O O O Hf O Hf O O O O Hf O O O O O Hf Hf Hf O O Hf Hf O O Hf O Hf Hf Hf O Be O C C O O O Be O", "tags": "1110100010101001100111111110100100011111110100100011001110100000010000101121112222212122212111212212111121221121212122222211221222121111121121121111111111", "positions_angstrom": [[4.057, 1.999, 10.239], [2.094, 7.998, 10.151], [6.366, 5.421, 11.774], [7.817, 4.798, 8.115], [0.127, 3.722, 12.158], [1.522, 1.25, 6.364], [5.402, 3.393, 7.858], [4.64, 0.647, 6.496], [8.498, 6.828, 15.49], [2.52, 8.545, 5.544], [4.389, 4.647, 9.868], [1.077, 5.396, 6.845], [4.452, 0.575, 9.563], [9.558, 6.74, 8.076], [8.636, 4.002, 6.959], [9.29, 1.275, 9.538], [3.912, 7.522, 12.668], [3.071, 0.876, 6.25], [10.462, 2.067, 8.718], [4.54, 8.937, 12.355], [2.258, 7.714, 12.82], [7.777, 6.722, 10.067], [6.598, 10.4, 13.122], [10.182, 5.046, 11.4], [0.065, 1.131, 11.812], [1.259, 7.624, 11.499], [5.369, 10.299, 12.148], [1.106, 8.886, 6.262], [8.841, 5.459, 12.251], [4.436, 5.568, 5.863], [0.708, 10.421, 5.802], [0.882, 2.757, 9.898], [4.964, 9.688, 5.862], [10.241, 6.297, 6.657], [1.336, 2.779, 5.759], [8.972, 8.948, 12.531], [4.828, 5.088, 11.347], [8.555, 10.093, 11.461], [3.867, 2.332, 11.826], [9.046, 1.092, 11.171], [4.076, 6.504, 11.424], [9.625, 4.886, 9.906], [2.011, 4.146, 6.391], [10.379, 8.361, 11.876], [1.316, 8.785, 7.888], [4.153, 4.334, 8.343], [2.317, 2.406, 12.18], [5.995, 3.208, 6.334], [0.04, 7.7, 5.879], [4.352, 5.691, 7.484], [0.912, 6.054, 11.389], [9.156, 9.315, 14.091], [7.597, 3.036, 6.228], [9.241, 5.176, 5.99], [3.111, 10.177, 9.471], [0.894, 2.464, 11.49], [7.631, 6.418, 11.663], [9.753, 3.099, 7.7], [7.774, 7.808, 12.422], [5.626, 4.54, 5.469], [3.855, 8.33, 7.783], [4.02, 8.399, 6.154], [4.667, 7.1, 5.417], [5.421, 1.825, 5.73], [1.115, 1.322, 7.91], [5.576, 10.433, 10.54], [2.792, 3.655, 7.744], [5.012, 0.698, 8.08], [2.661, 8.774, 8.806], [3.067, 4.83, 5.349], [4.513, 3.765, 12.23], [8.626, 5.834, 9.045], [3.287, 2.026, 16.81], [6.657, 6.04, 16.435], [1.758, 2.817, 22.454], [8.2, 2.274, 11.884], [3.519, 10.727, 18.146], [7.807, 10.866, 16.31], [7.008, 9.215, 22.027], [1.756, 6.629, 20.932], [0.008, 9.216, 22.03], [0.008, 3.964, 22.029], [7.008, 7.742, 20.639], [8.653, 1.11, 18.73], [0.007, 10.466, 20.445], [1.81, 1.176, 18.907], [0.008, 2.493, 20.639], [5.259, 8.07, 22.453], [0.008, 5.216, 20.446], [5.018, 8.248, 16.552], [8.756, 10.509, 22.4], [7.35, 5.205, 14.5], [8.715, 6.523, 18.75], [-0.198, 2.116, 17.171], [8.757, 2.817, 22.453], [4.059, 8.848, 18.166], [3.508, 9.215, 22.03], [7.007, 2.492, 20.639], [6.284, 11.021, 15.007], [5.257, 6.628, 20.931], [4.322, 6.689, 13.957], [1.771, 6.594, 18.762], [6.473, 8.823, 15.162], [3.326, 8.652, 15.45], [1.757, 8.068, 22.455], [5.337, 6.202, 18.791], [5.256, 1.379, 20.929], [8.757, 8.068, 22.454], [7.967, 3.616, 17.87], [1.767, 4.819, 14.896], [3.505, 5.214, 20.448], [0.176, 10.852, 18.143], [7.007, 10.466, 20.443], [0.046, 6.993, 17.829], [3.506, 10.465, 20.446], [4.45, 1.077, 12.656], [1.755, 10.51, 22.403], [1.757, 1.38, 20.93], [0.008, 7.743, 20.64], [8.758, 1.38, 20.928], [5.257, 2.819, 22.454], [5.257, 5.26, 22.405], [4.405, 3.69, 17.844], [5.263, 1.109, 18.852], [7.007, 3.964, 22.03], [3.508, 2.492, 20.64], [1.127, 7.581, 16.123], [3.507, 7.741, 20.643], [7.005, 5.216, 20.446], [1.754, 5.259, 22.406], [2.591, 6.59, 15.047], [8.758, 6.629, 20.93], [6.864, 10.576, 18.246], [6.782, 2.37, 14.523], [9.591, 3.305, 14.696], [8.066, 3.433, 13.579], [3.5, 5.539, 18.354], [8.757, 5.258, 22.403], [-0.21, 5.276, 16.949], [7.209, 5.31, 18.352], [5.258, 10.51, 22.402], [0.488, 3.784, 16.023], [8.344, 8.88, 15.902], [3.508, 3.964, 22.03], [9.752, 8.985, 17.5], [2.002, 8.898, 16.183], [6.899, 8.721, 17.662], [3.347, 3.146, 17.349], [7.512, 6.007, 15.453], [2.272, 3.916, 17.46], [3.824, 6.383, 16.591], [1.719, 10.079, 17.072], [8.887, 2.423, 17.818], [5.113, 10.541, 16.574]]}, "run_times": ["melt and quench of 2 cells with the learned potential PET-MAD, 64 runs (154 atoms): 2,190 to 4,213 s each on 4 vCPUs (AMD EPYC, Intel Xeon).", "r²SCAN relaxation, 121 runs (154 atoms): 111 to 4,008 s each on 16 vCPUs (AMD EPYC, Intel Xeon).", "HSE06 single point, 4 runs (154 atoms): 328 to 388 s each on 16 vCPUs (AMD EPYC)."]}